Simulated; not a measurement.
{"what": "The passage of one Cu atom through monolayer h-BN with a single B vacancy, at 4% biaxial tension.", "series": ["Metals through monolayer h-BN with a single B vacancy, at 4% biaxial tension (the metal changes)", "Cu through monolayer h-BN with a single B vacancy, under biaxial tension (the strain changes)"], "method": "Plane-wave PAW DFT in our DFT code, with a smooth cutoff about 510 eV, Gaussian smearing of 0.01 eV, a dipole correction and a search for lower electronic states at each minimum and top. Structures, and every value that names no other method, are from r²SCAN+rVV10 on Γ alone, at its own lattice constant. The values of HSE06+rVV10, rev-vdW-DF2, RPBE are single points at those structures, and not their own minima or saddles. HSE06's rVV10 has our DFT code's own fitted damping. RPBE has no dispersion. The periodic cell is neutral, with one guest, and the sheet free-standing, with no substrate, metal film or field. Energies are static, with no zero-point or thermal terms, and with collinear spin and no spin–orbit coupling.", "search": "The learned potential PET-MAD-S 1.6 proposed the structures: it dropped the atom on up to ten spots of each face (or of one, where they're alike) and put it at 16 random places in the sheet, all within 2.3 Å of the defect's middle. The minima and tops given here were then relaxed in r²SCAN+rVV10, with every atom free and the cell fixed, the tops by a climbing elastic band. The atom was also dropped into the widest channel in r²SCAN+rVV10 itself. The path is the lowest over all those hops, which may be joined through copies by symmetry. Hops that looked far lower than the highest weren't climbed. No path was tried on which the atom stays behind in place of one of the sheet's, so a lower route may exist.", "lab_check": "The barriers are unchecked, as we found no measured one for a metal's passage through a known opening. Against related measurements, mostly on supported sheets or bulk crystals, r²SCAN+rVV10 missed two of our marks. Taking a top under the free atom's energy plus 0.3 eV as passable, it gave 4 of 5 reported outcomes (3 of them inferred with DFT's help), but not the only one that was blocked, Au at bilayer silica. For K on graphene it gave a binding 46% (0.46 eV) stronger, and a height just over 7% lower, than those on graphite, against marks of 25% and 7%. It met our marks on 6 bond lengths in graphene's holes (1.2% off on average; 4 are EXAFS fits of N-doped carbon powders) and on adatoms' sites and magnetism (5 of 6 right, but not Co's site).", "known_errors": "The search can miss a lower path or minimum. A second one, with other random starts and twice the effort, moved 5 of 58 random cases' barriers by over 0.1 eV: one down by 0.4 eV (53%), and four up by 8 to 14%. Another learned potential led DFT to a barrier over 0.1 eV lower in 2 of 27 (by 4 to 5%), and to such a deeper minimum in 1 of 28 (by 7% of its binding). Cells about twice as large moved 10 barriers by 0.05 eV on average (1.5% of their mean, but 45% of the smallest), and their binding energies by up to 7%, though the cases that depend most on the k-mesh weren't among them. In 4 cases VASP, on the same structures, differed by up to 0.02 eV in the barrier (at most 8%) and up to 0.13 eV in the binding energy (29% of that one).", "definitions": "A minimum counts if the guest has pulled none of the sheet's atoms from its place and lies within 3.1 Å of the defect's axis, or else only where no other was found. A landing is the lowest such one that an atom dropped from that side relaxed into, which can lie within the sheet, or at which the proposed paths stopped at over 0.5 Å from the middle on that side, if the way from there has the same top. A barrier is the path's top over that landing, so it leaves out the energy to get away again afterwards. The binding energy is the free atom's and the empty sheet's, less that of the deepest minimum that counts, which needn't lie on the path. A height is over the sheet's middle plane, as that lies about the atom. The solid metal is fcc Cu.", "empty_sheet": {"cell": "N36B35", "unstrained_lattice_constant_A": 2.499, "faces_are_alike": true, "widest_straight_channel_radius_to_the_nuclei_A": 1.78, "buckling_A": 0.0, "cell_moment_muB": {"r²SCAN+rVV10": 1.0, "HSE06+rVV10": 1.0, "rev-vdW-DF2": 1.0, "RPBE": 1.0}, "highest_filled_and_lowest_empty_level_from_the_upper_vacuum_eV": {"r²SCAN+rVV10": [-6.18, -4.76], "HSE06+rVV10": [-6.73, -4.4]}, "about": "This is the lowest form that was found from starts near the plain cut. One whose atoms have hopped to other sites could be lower.", "largest_move_as_the_opening_relaxed_A": 0.3}, "free_atom_moment_muB": {"r²SCAN+rVV10": 1.0, "HSE06+rVV10": 1.0, "rev-vdW-DF2": 1.0, "RPBE": 1.0}, "outcome": "In r²SCAN+rVV10 the opening holds the atom 6.2 eV more tightly than the perfect sheet does, so getting away costs more than passing.", "energies": {"barrier_from_above_eV": {"r²SCAN+rVV10": 0.36, "HSE06+rVV10": 0.34, "rev-vdW-DF2": 0.32, "RPBE": 0.39}, "binding_energy_eV": {"r²SCAN+rVV10": 6.84, "HSE06+rVV10": 6.29, "rev-vdW-DF2": 6.45, "RPBE": 5.65}, "top_over_the_free_atom_eV": {"r²SCAN+rVV10": -6.47, "HSE06+rVV10": -5.95, "rev-vdW-DF2": -6.13, "RPBE": -5.26}, "deepest_minimum_over_the_solid_metal_eV": {"r²SCAN+rVV10": -2.7}, "top_over_the_solid_metal_eV": {"r²SCAN+rVV10": -2.34}, "deepest_minimum_over_an_adatom_on_the_perfect_sheet_eV": {"r²SCAN+rVV10": -6.17, "HSE06+rVV10": -5.97, "rev-vdW-DF2": -6.03, "RPBE": -5.69}, "top_over_an_adatom_on_the_perfect_sheet_eV": {"r²SCAN+rVV10": -5.81, "HSE06+rVV10": -5.64, "rev-vdW-DF2": -5.71, "RPBE": -5.3}}, "agreement": {"barrier_from_above": "The 4 functionals span 0.07 eV (19% of r²SCAN+rVV10's value), and agree on the sign.", "binding_energy": "The 4 functionals span 1.19 eV (17% of r²SCAN+rVV10's value), and agree on the sign.", "top_over_the_free_atom": "The 4 functionals span 1.21 eV (19% of r²SCAN+rVV10's value), and agree on the sign."}, "rates": {"about": "log₁₀ of the passages a second of an atom at the upper landing, by Arrhenius's law with an assumed, and not calculated, attempt frequency of 10¹³ per second. It leaves out getting away on the far side, and the atom's leaving by easier ways.", "at_100_C": {"r²SCAN+rVV10": 8.1, "HSE06+rVV10": 8.4, "rev-vdW-DF2": 8.7, "RPBE": 7.7, "spread_in_decades": 0.9}, "at_400_C": {"r²SCAN+rVV10": 10.3, "HSE06+rVV10": 10.5, "rev-vdW-DF2": 10.6, "RPBE": 10.1, "spread_in_decades": 0.5}}, "landing_from_above": {"height_A": 0.61, "nearest_neighbours_A": {"N": [1.82, 1.82, 1.82]}, "guest_hirshfeld_moment_muB": 0.84, "guest_bader_charge_e": 1.05, "largest_move_of_a_sheet_atom_A": 0.16, "cell_moment_muB": {"r²SCAN+rVV10": 2.0, "HSE06+rVV10": 2.0, "rev-vdW-DF2": 2.0, "RPBE": 2.0}, "highest_filled_and_lowest_empty_level_from_the_upper_vacuum_eV": {"r²SCAN+rVV10": [-6.02, -4.77], "HSE06+rVV10": [-6.57, -4.38]}}, "top_of_the_path": {"height_A": -0.0, "nearest_neighbours_A": {"N": [1.79, 1.79, 1.79]}, "guest_hirshfeld_moment_muB": 0.82, "guest_bader_charge_e": 1.03, "largest_move_of_a_sheet_atom_A": 0.05, "cell_moment_muB": {"r²SCAN+rVV10": 2.0, "HSE06+rVV10": 2.0, "rev-vdW-DF2": 2.0, "RPBE": 2.0}, "highest_filled_and_lowest_empty_level_from_the_upper_vacuum_eV": {"r²SCAN+rVV10": [-6.05, -5.23], "HSE06+rVV10": [-6.65, -4.83]}, "energy_of_bending_the_sheet_alone_eV": 0.19}, "path": {"about": "From above to below, in r²SCAN+rVV10. Energies count from the landing from above, and the images' include the smearing's entropy.", "steps": [{"minimum_eV": 0.0, "height_A": 0.61, "nearest_neighbours_A": {"N": [1.82, 1.82, 1.82]}}, {"hop": "climbed", "top_eV": 0.36, "images_height_A": [0.61, 0.45, -0.0, -0.45, -0.61], "images_eV": [0.0, 0.05, 0.36, 0.06, 0.0], "images_cell_moment_muB": [2.0, 2.0, 2.0, 2.0, 2.0]}, {"minimum_eV": 0.0, "height_A": -0.61, "nearest_neighbours_A": {"N": [1.82, 1.82, 1.82]}}], "crosses_this_far_from_the_axis_A": 0.0}, "structures": {"about": "Cartesian positions in Å, from r²SCAN+rVV10, of the guest and of 24 of the sheet's atoms about its way.", "cell": [[15.596, 0.0, 0.0], [-7.798, 13.507, 0.0], [0.0, 0.0, 14.0]], "empty": ["N 1.55 -0.91 0.00", "B -1.35 2.31 0.00", "N -0.01 1.80 0.00", "N -1.32 3.81 0.00", "B 1.33 -2.32 0.00", "N 2.64 -3.05 0.00", "B 2.66 0.01 0.00", "N 3.95 -0.76 0.00", "B 1.34 2.30 0.00", "N 2.62 1.51 0.00", "B 0.00 4.53 0.00", "N 1.31 3.80 0.00", "B 3.93 -2.27 0.00", "B 3.91 2.26 0.00", "N -3.95 -0.76 0.00", "B -3.92 -2.26 0.00", "N -2.63 -3.04 0.00", "B -2.66 0.02 0.00", "N -1.54 -0.89 0.00", "B -3.92 2.26 0.00", "N -2.62 1.52 0.00", "B 0.00 -4.52 0.00", "B -1.32 -2.31 0.00", "N 0.00 -3.03 0.00"], "landing_from_above": ["Cu 0.00 0.00 0.67", "N 1.51 -0.87 0.14", "B -1.33 2.33 0.04", "N 0.00 1.74 0.15", "N -1.32 3.81 0.00", "B 1.35 -2.31 0.03", "N 2.64 -3.05 -0.01", "B 2.68 -0.01 0.03", "N 3.96 -0.76 -0.01", "B 1.33 2.33 0.04", "N 2.62 1.51 0.02", "B 0.00 4.54 0.00", "N 1.32 3.81 0.00", "B 3.93 -2.27 -0.01", "B 3.91 2.26 0.00", "N -3.96 -0.76 -0.01", "B -3.93 -2.27 -0.01", "N -2.64 -3.05 -0.01", "B -2.68 -0.01 0.04", "N -1.51 -0.87 0.14", "B -3.91 2.26 0.00", "N -2.62 1.51 0.02", "B 0.00 -4.51 0.00", "B -1.35 -2.31 0.04", "N 0.00 -3.02 0.02"], "top_of_the_path": ["Cu 0.00 0.00 0.00", "N 1.55 -0.89 0.00", "B -1.34 2.34 0.00", "N 0.00 1.79 0.00", "N -1.32 3.83 0.00", "B 1.36 -2.33 0.00", "N 2.65 -3.06 0.00", "B 2.70 -0.02 0.00", "N 3.98 -0.77 0.00", "B 1.34 2.34 0.00", "N 2.62 1.51 0.00", "B 0.00 4.55 0.00", "N 1.32 3.83 0.00", "B 3.94 -2.27 0.00", "B 3.91 2.26 0.00", "N -3.98 -0.77 0.00", "B -3.94 -2.27 0.00", "N -2.65 -3.06 0.00", "B -2.70 -0.02 0.00", "N -1.55 -0.89 0.00", "B -3.91 2.26 0.00", "N -2.62 1.51 0.00", "B 0.00 -4.52 0.00", "B -1.36 -2.33 0.00", "N 0.00 -3.02 0.00"]}, "run_times": ["relaxation with r²SCAN+rVV10 in our DFT code (2 atoms): 4 s on 8 vCPUs (AMD EPYC).", "starting structures, relaxed by the learned potential PET-MAD-S 1.6 (71 atoms): 55 s on 4 vCPUs (AMD EPYC).", "r²SCAN+rVV10 relaxations in our DFT code, with searches for lower electronic states, 18 runs (71 to 72 atoms): 78 to 572 s each on 16 vCPUs (AMD EPYC).", "a search for resting places and paths, by the learned potential PET-MAD-S 1.6 (72 atoms): 148 s on 8 vCPUs (AMD EPYC).", "r²SCAN+rVV10 climbing elastic band in our DFT code, with a search for lower electronic states at its top (72 atoms): 468 s on 16 vCPUs (AMD EPYC).", "single points in our DFT code, with searches for lower electronic states, by r²SCAN+rVV10, rev-vdW-DF2, RPBE, 4 runs (1 to 72 atoms): 37 to 315 s each on 16 vCPUs (AMD EPYC).", "HSE06+rVV10 single point in our DFT code, started from r²SCAN+rVV10's, with searches for lower electronic states, 4 runs (1 to 72 atoms): 18 to 39 s each on one H200.", "single points in our DFT code, with searches for lower electronic states, by r²SCAN+rVV10 (71 atoms): 44 s on 16 vCPUs (AMD EPYC).", "r²SCAN+rVV10 relaxation of the solid metal in our DFT code (1 atoms): 9 s on 8 vCPUs (AMD EPYC)."]}